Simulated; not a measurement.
{"formula": "LaGaO3", "space_group": "Imma", "property": "electronic permittivity and Born charges", "method": {"name": "HSE06 perturbation theory, with the ions held, on the structure from r²SCAN", "program": "dft", "known_error": "In our tests of HSE06 on 19 crystals without moments, the electronic permittivity was typically 2% from the measured one, and at worst 35% too low."}, "notes": ["The indices and the reflectance, at normal incidence, hold well below the gap and above the vibrations, and the polarisability is by Clausius and Mossotti's relation. A single permittivity is a mean over directions, and the single index and the reflectance follow from the mean electronic permittivity. The principal indices are listed lowest first, and the birefringence is their spread.", "Tensors have x along a and y in the plane of a and b, and a Born tensor is that of the atom at its site's listed position, with a row for each direction of the field. An element's sites are numbered in the structure's order.", "The structure's stability wasn't tested in HSE06.", "The remaining notes are on the crystal's structure and ground state.", "A measured crystal that otherwise matches it is reported with a distortion to a lower symmetry, which the calculated one lacks.", "The gap in r²SCAN is typically 20 to 30% too narrow, by our tests."], "values": {"electronic_permittivity": 4.38, "refractive_index": 2.09, "principal_refractive_indices": [2.074, 2.084, 2.12], "birefringence": 0.047, "reflectance_below_the_gap": 0.125, "electronic_polarisability_Å3_per_formula_unit": 7.46, "electronic_permittivity_tensor": [[4.34, 0, 0], [0, 4.3, 0], [0, 0, 4.5]], "born_charges_e": [{"site": "La", "mean": 4.25, "tensor": [[4.21, 0, 0], [0, 3.99, 0], [0, 0, 4.56]]}, {"site": "Ga", "mean": 3.35, "tensor": [[3.28, 0, 0], [0, 3.38, 0.15], [0, -0.04, 3.39]]}, {"site": "O1", "mean": -2.53, "tensor": [[-2.22, 0, 0], [0, -2.73, 0], [0, 0, -2.64]]}, {"site": "O2", "mean": -2.54, "tensor": [[-2.63, 0, -0.14], [0, -2.32, 0], [-0.14, 0, -2.65]]}]}, "structure": {"cell": {"a": 5.487, "b": 7.759, "c": 5.539}, "sites": [["La", "4e", 0, 0.25, 0.4943], ["Ga", "4a", 0, 0, 0], ["O", "4e", 0, 0.25, 0.9273], ["O", "8g", 0.25, 0.0394, 0.25]], "relaxed_in": "r²SCAN", "starting_structure": "a calculated one from the Materials Project"}, "ground_state": {"method": "r²SCAN", "program": "dft", "energy_above_hull_meV_per_atom": 0, "magnetic_order": "none"}, "run_times": {"this_property": ["HSE06 single point (10 atoms, 3×3×3 k-mesh): 8 s on 16 vCPUs (AMD EPYC).", "HSE06 DFPT permittivity and Born charges with their ground state (10 atoms, 3×3×3 k-mesh, further k-points of its own for the field's response): 29 s on 16 vCPUs (AMD EPYC).", "Together these used 9.9 vCPU-minutes."]}}